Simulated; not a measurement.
{"material": "amorphous SiO₂/largely crystalline HfO₂ with an oxide layer of 50% Pm and 50% Zr, at 3.6×10¹⁴ cations/cm²", "family": "thinner and thicker dipole layers between amorphous silica and largely crystalline hafnia", "design": {"dopant": "Pm", "codopant": "Zr", "share": 50, "cations": 4}, "added_cations_1e14_per_cm2": {"Pm": 1.81, "Zr": 1.81}, "method": "Learned potentials made this structure. NEP89 quenched the two films, and PET-MAD relaxed them, and then, with every mass set to 25 u, melted the middle of the stack at 5000 K, held it at 3200 K for 4.5 ps, cooled it to 1400 K in 9 ps and then to 100 K, and relaxed it. r²SCAN in our DFT code at 500 eV (PAW, Γ point, dipole correction) then relaxed it for up to 12 steps, towards 0.12 eV/Å. Atoms tagged 0 stayed where the potentials put them, and those tagged 2 moved as one body. The undoped stacks' and crystalline oxides' values were calculated beforehand in our DFT code, with the same PAW files. A threshold shift is the vacuum step of a blank, which is the same stack with a layer of HfO₂, less this stack's. The learned potential is poor for open 4f shells, so it melted La in place of Pm, and only the DFT relaxation tells the two apart. There Pm is trivalent, with its 4f electrons held in the core, so their levels are left out of the gap. The blank's layer has as many cations as this one. What HSE06 adds to the blank is taken from a blank with eight. No cell was tested for whether bonds still join the silica to the hafnia.", "check_against_measurements": "At this dose the method failed its check. With La, Al and Y, mean shifts from the blank were 0.165 V off, where predicting no shift gives 0.166, though the three came out in the measured order. From the stack with no layer, which wasn't the check's zero, they were 0.05 V off. The measured values were interpolated or scaled from other doses, and the other elements and quantities are unchecked at this one. No measured shift was compared for Pm. No measured shift was compared for Zr.", "limits": "There is no silicon channel, gate metal or fixed charge, and the layer was put at the interface by hand. The potentials have no explicit long-range electrostatics. PET-MAD's energies favour large dipoles more than r²SCAN's do, so it probably exaggerates differences between layers. The slab's free faces can set its gap. The melt's height is fixed by an assumed volume for each oxide, which the added thickness mostly repeats.", "note": "This is one small glass. Its step scatters from glass to glass by 0.6 to 1.2 V, depending on the layer, so only the mean of many is a prediction. A state's shares are as our DFT code divides it among the atoms, and another division would give other shares.", "caution": "Some of these results are doubtful; see the notes after them.", "zero_of_the_shifts": "The blank only adds HfO₂ to HfO₂, which should shift nothing, yet its vacuum step lies 0.21 ± 0.05 V from that of the stack with no layer, for an unknown cause. So the zero of these shifts is unsure by about that much, and those from the blank were mostly more negative than the measured ones.", "threshold_shift_of_all_cells_V": {"mean": -0.258, "standard_error": 0.069, "cells": 127, "mean_from_the_stack_with_no_layer": -0.045}, "r2SCAN": {"vacuum_step_hafnia_less_silica_eV": -2.093, "slab_gap_eV": 3.894, "highest_filled_state_shares": {"O": 0.94, "Si": 0.01, "Hf": 0.03, "Zr": 0.0, "Pm": 0.02}, "lowest_empty_state_shares": {"O": 0.39, "Si": 0.0, "Hf": 0.6, "Zr": 0.01, "Pm": 0.0}, "threshold_shift_V": 0.137, "largest_force_left_eV_per_angstrom": 0.087, "dopants": {"Pm": {"effective_coordination_number": 5.05, "oxygen_bond_angstrom": 2.348, "share_of_its_oxygens_on_Si": 0.33, "share_of_its_oxygens_on_Hf": 0.83}, "Zr": {"effective_coordination_number": 4.82, "oxygen_bond_angstrom": 2.061, "share_of_its_oxygens_on_Si": 0.6, "share_of_its_oxygens_on_Hf": 0.4}}, "Si_O_Si_bridges": 43, "oxygens_on_one_Si": 10, "O_O_bonds": 0}, "structure_from_the_learned_potentials": {"cell_angstrom": [10.5, 10.5, 28.0], "elements": "O O O O O Si O Si O O O O Si O Si O Si O Si O O O O Si O Si Si Si O Si O O O Si O Si Si O Si Si O O Si O O Si O Si O O O O O O O Si Si O O O O Si O O O O O O Si O O Si O O O O Hf O Hf Hf Hf Hf O O O O O O O Hf O O O O O O Hf O Hf Hf O O O O O O Hf O O O O Hf O Hf O O O Hf O Hf O O O O Hf O O O O O Hf Hf Hf O O Hf Hf O O Hf O Hf Hf Hf O Zr O Zr O Pm Pm O O O O", "tags": "11101000101010011001111111101001000111111101001000110011101000000100001011211122222121222121112122121111212211212121222222112212221211111211211211111111111", "positions_angstrom": [[4.785, 1.151, 10.641], [2.267, 7.469, 9.609], [6.313, 5.121, 11.252], [7.817, 4.798, 8.054], [9.526, 4.105, 14.706], [1.522, 1.25, 6.303], [5.402, 3.393, 7.797], [4.64, 0.647, 6.434], [6.529, 3.235, 14.121], [2.52, 8.545, 5.483], [4.209, 4.422, 9.894], [1.077, 5.396, 6.784], [4.836, 0.021, 9.478], [9.558, 6.74, 8.015], [8.636, 4.002, 6.898], [9.543, 0.976, 9.371], [2.456, 6.754, 11.027], [3.071, 0.876, 6.189], [10.462, 2.067, 8.657], [5.826, 0.985, 15.274], [1.92, 7.85, 12.096], [7.418, 7.085, 9.099], [2.905, 10.452, 12.06], [0.412, 3.472, 14.126], [8.56, 9.276, 10.123], [1.62, 9.452, 12.173], [5.278, 2.253, 14.43], [1.106, 8.886, 6.2], [7.986, 5.832, 13.158], [4.436, 5.568, 5.802], [0.708, 10.421, 5.74], [0.586, 3.062, 9.85], [4.964, 9.688, 5.801], [10.241, 6.297, 6.596], [1.336, 2.779, 5.698], [7.226, 8.368, 10.064], [4.703, 5.13, 11.312], [9.113, 0.673, 11.976], [3.641, 1.371, 11.797], [9.57, 10.427, 10.621], [4.062, 6.621, 11.253], [8.813, 5.576, 10.58], [2.011, 4.146, 6.33], [0.57, 9.826, 10.942], [1.316, 8.785, 7.827], [4.153, 4.334, 8.282], [2.608, 2.574, 11.426], [5.995, 3.208, 6.273], [0.04, 7.7, 5.818], [4.352, 5.691, 7.423], [1.794, 5.241, 11.015], [1.021, 9.756, 13.624], [7.597, 3.036, 6.167], [9.241, 5.176, 5.928], [3.276, 10.002, 9.53], [1.371, 3.634, 11.167], [7.579, 6.064, 11.628], [9.753, 3.099, 7.639], [7.124, 7.639, 11.537], [5.626, 4.54, 5.408], [3.855, 8.33, 7.722], [4.02, 8.399, 6.092], [4.667, 7.1, 5.356], [5.421, 1.825, 5.669], [1.115, 1.322, 7.848], [5.945, 9.355, 9.761], [2.792, 3.655, 7.683], [5.012, 0.698, 8.019], [2.661, 8.774, 8.744], [3.067, 4.83, 5.288], [4.189, 4.608, 12.775], [8.626, 5.834, 8.984], [4.283, 3.032, 15.482], [5.427, 3.022, 18.443], [2.2, 1.933, 22.711], [3.826, 5.416, 17.001], [3.88, 9.431, 18.535], [3.975, 0.412, 17.147], [7.449, 8.331, 22.284], [2.198, 5.744, 21.188], [0.449, 8.332, 22.286], [0.449, 3.08, 22.286], [7.45, 6.858, 20.896], [9.19, 0.187, 18.99], [0.448, 9.582, 20.701], [5.721, 0.231, 19.092], [0.45, 1.609, 20.896], [5.7, 7.186, 22.71], [0.45, 4.332, 20.703], [5.561, 6.752, 17.139], [9.197, 9.625, 22.657], [8.785, 9.03, 13.975], [2.215, 5.531, 19.083], [2.218, 8.216, 18.568], [9.198, 1.933, 22.71], [10.331, 2.734, 17.507], [3.95, 8.33, 22.287], [7.448, 1.608, 20.896], [5.78, 1.315, 17.357], [5.698, 5.744, 21.188], [7.615, 2.468, 17.547], [2.351, 3.078, 18.202], [5.762, 5.515, 18.889], [7.477, 7.748, 16.894], [2.199, 7.184, 22.712], [9.196, 8.068, 18.894], [5.698, 0.495, 21.185], [9.199, 7.184, 22.711], [7.296, 10.378, 17.141], [0.316, 7.961, 16.913], [3.947, 4.33, 20.705], [0.53, 9.416, 18.535], [7.448, 9.581, 20.7], [2.128, 6.879, 16.966], [3.947, 9.58, 20.703], [8.591, 0.83, 15.232], [2.196, 9.626, 22.66], [2.198, 0.495, 21.186], [0.449, 6.859, 20.897], [9.199, 0.496, 21.185], [5.699, 1.935, 22.711], [5.698, 4.376, 22.662], [5.663, 8.187, 18.765], [7.752, 5.195, 16.845], [7.449, 3.08, 22.286], [3.949, 1.608, 20.897], [9.166, 5.237, 19.003], [3.948, 6.857, 20.9], [7.447, 4.331, 20.703], [2.196, 4.375, 22.663], [7.322, 4.15, 18.537], [9.199, 5.745, 21.187], [7.417, 9.136, 18.684], [0.413, 0.129, 16.927], [5.712, 5.926, 15.226], [9.807, 0.228, 13.767], [3.856, 4.259, 18.628], [9.198, 4.374, 22.659], [4.064, 8.041, 16.86], [9.152, 1.166, 17.106], [5.699, 9.626, 22.659], [0.612, 4.18, 18.568], [9.286, 6.724, 17.428], [3.949, 3.08, 22.287], [2.559, 6.586, 15.055], [3.678, 5.024, 14.704], [0.442, 3.628, 12.498], [7.599, 4.739, 14.727], [0.491, 5.509, 17.108], [2.078, 1.715, 16.292], [7.029, 9.364, 14.948], [1.829, 3.937, 14.818], [2.157, 0.153, 19.101], [4.472, 1.719, 13.144], [0.461, 1.87, 14.483]]}, "structure_after_r2SCAN": {"cell_angstrom": [10.5, 10.5, 28.0], "elements": "O O O O O Si O Si O O O O Si O Si O Si O Si O O O O Si O Si Si Si O Si O O O Si O Si Si O Si Si O O Si O O Si O Si O O O O O O O Si Si O O O O Si O O O O O O Si O O Si O O O O Hf O Hf Hf Hf Hf O O O O O O O Hf O O O O O O Hf O Hf Hf O O O O O O Hf O O O O Hf O Hf O O O Hf O Hf O O O O Hf O O O O O Hf Hf Hf O O Hf Hf O O Hf O Hf Hf Hf O Zr O Zr O Pm Pm O O O O", "tags": "11101000101010011001111111101001000111111101001000110011101000000100001011211122222121222121112122121111212211212121222222112212221211111211211211111111111", "positions_angstrom": [[4.782, 1.086, 10.666], [2.328, 7.467, 9.635], [6.29, 5.068, 11.222], [7.817, 4.798, 8.054], [9.444, 3.912, 14.62], [1.522, 1.25, 6.303], [5.402, 3.393, 7.797], [4.64, 0.647, 6.434], [6.49, 2.831, 13.964], [2.52, 8.545, 5.483], [4.176, 4.395, 9.881], [1.077, 5.396, 6.784], [4.828, -0.001, 9.459], [9.558, 6.74, 8.015], [8.636, 4.002, 6.898], [9.558, 0.938, 9.338], [2.436, 6.687, 11.033], [3.071, 0.876, 6.189], [10.462, 2.067, 8.657], [5.703, 0.496, 15.01], [1.842, 7.747, 12.1], [7.384, 7.041, 9.073], [2.852, 10.321, 11.969], [0.322, 3.213, 14.089], [8.524, 9.218, 10.033], [1.569, 9.345, 12.166], [5.23, 1.886, 14.341], [1.106, 8.886, 6.2], [7.891, 5.715, 13.154], [4.436, 5.568, 5.802], [0.708, 10.421, 5.74], [0.519, 3.078, 9.836], [4.964, 9.688, 5.801], [10.241, 6.297, 6.596], [1.336, 2.779, 5.698], [7.185, 8.318, 10.035], [4.682, 5.045, 11.299], [8.98, 0.608, 11.899], [3.545, 1.265, 11.721], [9.504, 10.375, 10.563], [4.028, 6.53, 11.338], [8.804, 5.569, 10.581], [2.011, 4.146, 6.33], [0.471, 9.741, 10.987], [1.316, 8.785, 7.827], [4.153, 4.334, 8.282], [2.537, 2.458, 11.294], [5.995, 3.208, 6.273], [0.04, 7.7, 5.818], [4.352, 5.691, 7.423], [1.763, 5.18, 10.993], [1.031, 9.67, 13.639], [7.597, 3.036, 6.167], [9.241, 5.176, 5.928], [3.248, 10.039, 9.48], [1.344, 3.579, 11.14], [7.549, 6.013, 11.613], [9.753, 3.099, 7.639], [7.086, 7.586, 11.513], [5.626, 4.54, 5.408], [3.855, 8.33, 7.722], [4.02, 8.399, 6.092], [4.667, 7.1, 5.356], [5.421, 1.825, 5.669], [1.115, 1.322, 7.848], [5.901, 9.306, 9.755], [2.792, 3.655, 7.683], [5.012, 0.698, 8.019], [2.661, 8.774, 8.744], [3.067, 4.83, 5.288], [4.154, 4.366, 12.673], [8.626, 5.834, 8.984], [4.37, 2.607, 15.556], [5.276, 2.558, 18.328], [2.012, 1.427, 22.478], [3.641, 5.052, 16.816], [3.696, 9.004, 18.282], [3.757, 0.005, 16.903], [7.262, 7.825, 22.051], [2.01, 5.238, 20.956], [0.261, 7.826, 22.054], [0.262, 2.574, 22.053], [7.262, 6.352, 20.663], [8.997, -0.277, 18.763], [0.261, 9.076, 20.469], [5.512, -0.224, 18.843], [0.262, 1.103, 20.663], [5.513, 6.68, 22.477], [0.262, 3.826, 20.471], [5.377, 6.355, 16.937], [9.009, 9.119, 22.424], [8.746, 8.714, 13.678], [2.056, 5.028, 18.892], [2.034, 7.758, 18.31], [9.01, 1.427, 22.477], [10.151, 2.303, 17.317], [3.762, 7.825, 22.054], [7.26, 1.102, 20.663], [5.554, 0.917, 17.119], [5.511, 5.238, 20.955], [7.416, 2.07, 17.272], [2.184, 2.632, 17.914], [5.578, 5.065, 18.66], [7.308, 7.374, 16.621], [2.011, 6.678, 22.479], [9.011, 7.608, 18.657], [5.51, -0.011, 20.953], [9.011, 6.678, 22.479], [7.101, 9.987, 16.937], [0.12, 7.551, 16.644], [3.759, 3.824, 20.472], [0.348, 8.964, 18.287], [7.261, 9.076, 20.467], [1.939, 6.485, 16.677], [3.759, 9.075, 20.47], [8.419, 0.407, 15.058], [2.009, 9.12, 22.427], [2.011, -0.01, 20.954], [0.262, 6.353, 20.664], [9.011, -0.01, 20.952], [5.511, 1.429, 22.478], [5.511, 3.87, 22.429], [5.495, 7.734, 18.541], [7.568, 4.812, 16.659], [7.261, 2.574, 22.054], [3.762, 1.102, 20.664], [8.994, 4.781, 18.78], [3.761, 6.351, 20.667], [7.259, 3.825, 20.47], [2.008, 3.869, 22.43], [7.133, 3.712, 18.317], [9.012, 5.239, 20.954], [7.234, 8.703, 18.44], [0.239, -0.276, 16.715], [5.561, 5.487, 15.059], [9.688, -0.068, 13.61], [3.688, 3.792, 18.383], [9.011, 3.868, 22.427], [3.898, 7.653, 16.62], [8.968, 0.756, 16.926], [5.512, 9.12, 22.426], [0.454, 3.745, 18.346], [9.118, 6.284, 17.2], [3.761, 2.574, 22.055], [2.454, 6.159, 14.793], [3.596, 4.602, 14.596], [0.461, 3.513, 12.495], [7.473, 4.415, 14.558], [0.35, 5.11, 16.918], [1.872, 1.273, 16.096], [7.007, 9.012, 14.784], [1.777, 3.479, 14.838], [1.97, -0.319, 18.868], [4.206, 1.62, 13.146], [0.227, 1.617, 14.403]]}, "notes_on_the_results": {"known_limit": "Where our DFT code holds a lanthanide's 4f shell in the core, it uses pslibrary's PAW files with an added f projector. That projector was set by agreement with VASP, so a repeat in VASP isn't wholly independent. "}, "run_times": ["melt and quench of 2 cells with the learned potential PET-MAD, 64 runs (155 atoms): 2,363 to 4,359 s each on 4 vCPUs (AMD EPYC, Intel Xeon).", "r²SCAN relaxation in our DFT code, 127 runs (155 atoms): 109 to 729 s each on 16 vCPUs (AMD EPYC, Intel Xeon).", "HSE06 single point in our DFT code, 4 runs (155 atoms): 402 to 594 s each on 16 vCPUs (AMD EPYC)."]}